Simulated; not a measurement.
{"title": "On bare monoclinic ZrO₂(-111), one Zr atom takes 3 acac", "sort": "removal by an acid", "process": "A model of a step in thermal atomic layer etching. Materials and reagents are varied systematically, so this pair needn't be a known or workable etch.", "surface": "bare monoclinic ZrO₂(-111). The reacting atom is one of the top Zr atoms, chosen for its low coordination. It starts with 6 O as neighbours.", "notation": "Each energy is that of its equation's right side less the left, so it's negative where energy is released. What isn't in square brackets is a gas. acac is acetylacetonate.", "series": [{"series": "On oxides, a metal atom takes 3 acac", "what_changes": "the surface", "here": "bare monoclinic ZrO₂(-111)"}, {"series": "On bare monoclinic ZrO₂(-111), one Zr atom takes 3 of an anionic ligand", "what_changes": "the ligand", "here": "acac"}, {"series": "On bare monoclinic ZrO₂(-111), one Zr atom takes one acac after another", "what_changes": "their number", "here": 3}], "method": {"slab": "The slab was cut from the bulk crystal, with 3 trilayers, of which the lowest is held. Its back is bare and relaxed. For this record DFT relaxed all but the 36 held atoms of the slab's 108 (Zr₃₆O₇₂), in a periodic cell of 11.97 by 12.18 Å at 114° (1.33 nm²) that is 27.5 Å high.", "dft": "Plane-wave PAW DFT in our DFT code, with a cutoff of 570 eV (around which the plane waves fade out), the Γ point alone, Gaussian smearing of 0.02 eV and a dipole correction. Each gas is one molecule in a box, at the same cutoff. Structures were converged on r²SCAN+rVV10's own forces, to 0.03 eV/Å unless a doubt says otherwise, by our optimiser, in which a learned potential only chooses the next point. Each energy is then a single point with a search for lower electronic states, magnetic ones included. The values in HSE06-D3(BJ), rev-vdW-DF2, RPBE and ωB97M-V are such single points on r²SCAN+rVV10's structures, and not those methods' own minima or saddles. RPBE has no dispersion term, so can put a state that dispersion binds, as it does a large adsorbed molecule, far too high.", "search": "Each changed surface was searched with the potential PET-MAD-S 1.6, learned from r²SCAN without spin, with D3(BJ) added, in 432 to 816 relaxations from random starts, short hot dynamics, ligands placed anew, hops of anions and hops of protons. Only forms in which every ligand is whole and bonded to the reacting atom, and no other metal atom has moved by over 1.6 Å, were counted. Those counts include a deeper search, from new starts and with more moves of anions, for the surface with 2 acac on its Zr atom and 2 H on its O atoms and the surface with 3 acac on its Zr atom and 3 H on its O atoms. For the surface with 3 acac on its Zr atom and 3 H on its O atoms, DFT also relaxed a form that was found from another start, or on the matching slab of Hf. More starts were then made from these states' forms and their relatives' (with other ligands, or more or fewer, on this slab or a like one), and most were first relaxed and ranked with a second learned potential. Such a start led DFT to the given form of [the surface with 3 acac on its Zr atom and 3 H on its O atoms]. This record's counts and times leave out that ranking, and the starts that weren't kept. Molecules' shapes and spins were searched with the learned potential OrbMol-v2. DFT relaxed the lowest one or few of each, and its own lowest is given. A lower form may exist."}, "known_errors": ["This sort missed our check against whether acetylacetone etches oxide powders continuously, a little or not at all, which tests only an order. Over 9 cases, the energy of an atom's whole removal from one flat face in r²SCAN+rVV10 put 7 of 20 like pairs (35%) in the measured order, where the mark was 75% and chance gives 50%. So these energies alone don't tell which oxides an acid etches. No other acid was tested. Split afterwards, 4 of 6 pairs of one valence were right, but only 3 of the other 14. The likely reason is that these energies lack the entropy of the gas that is used up, and so favour a metal that takes more ligands.", "A search with twice the effort and another seed led DFT to a form of one of the changed surfaces over 0.1 eV lower in 11 of 46 repeated cases (by up to 1.33 eV). Those repeats were made without any deeper search. On halides, slabs with 1.5 to 2.1 times the atoms changed 12 cases' energies by 0.076 eV on average (2.1% of their mean size), and by at most 0.22. VASP, on the same structures and where it found the same total moments, changed 26 cases' energies by 0.035 eV on average (1.3% of their mean size), and by at most 0.18. A finer k-mesh changed 24 cases' energies by 0.007 eV on average (0.2% of their mean size), and by at most 0.08.", "With two or more ligands on the atom, one search alone can miss a far lower form. ", "Molecules and crystals passed our check of the changes between like cases, against measured or tabulated enthalpies, which include the vibrations that these energies lack. r²SCAN+rVV10's mean errors, with their shares of the enthalpies' mean size, were 0.17 eV (5%) for 19 sublimations of halides, 0.10 eV (9%) for 13 gaseous dimers and adducts, 0.31 eV (33%) for 9 gas reactions that each exchange two to four F for Cl (half of it from InF₃ alone) and 0.33 eV (35%) for 4 reactions that form gaseous acetylacetonates. In the first two groups its values mostly lie above the enthalpies. On r²SCAN+rVV10's structures the four shares were 4, 8, 50 and 52% in HSE06-D3(BJ); 11, 10, 39 and 46% in rev-vdW-DF2; 43, 42, 41 and 53% in RPBE; 4, 5, 35 and 24% in ωB97M-V.", "Energies are electronic ones, extrapolated to no smearing, with no zero-point, thermal or entropy terms and no spin–orbit coupling. They hold for this slab and coverage, and the slab's size wasn't varied for this case.", "These are differences between minima. No barrier was calculated, nor any decomposition of the ligands, and each gas is the one written molecule, though some would condense or form larger ones."], "doubts": ["Some of these results are doubtful; see the notes after them."], "values": [{"quantity": "energy to take up the last ligand from its acid", "definition": "[the surface with 2 acac on its Zr atom and 2 H on its O atoms] + Hacac → [the surface with 3 acac on its Zr atom and 3 H on its O atoms]", "eV": {"r²SCAN+rVV10": -0.67, "HSE06-D3(BJ)": -0.46, "rev-vdW-DF2": -0.44, "RPBE": 0.9, "ωB97M-V": -0.71}, "agreement": "The 4 methods with dispersion agree on the sign, and span 0.27 eV, or 40% of r²SCAN+rVV10's value. RPBE, without dispersion, has the opposite sign to r²SCAN+rVV10."}], "notes": ["In the search for the surface with 2 acac on its Zr atom and 2 H on its O atoms, the learned potential met a form 0.37 eV below its own lowest, in which a ligand was no longer bonded to the reacting atom, and which DFT didn't calculate. That form was passed over, so the state may be metastable.", "With 2 acac, 1 of the surface's own O has changed site. That state's energy includes this, on which the methods can differ much.", "In the search for the surface with 3 acac on its Zr atom and 3 H on its O atoms, the learned potential met a form 1.45 eV below the given one, in which a ligand was no longer bonded to the reacting atom, and which DFT didn't calculate (DFT met a form 0.70 eV lower in which a ligand was no longer bonded to the reacting atom). That form was passed over, so the state may be metastable.", "With 3 acac, 1 proton lies under the surface, and no way there was calculated. So that state's energy isn't that of binding on top."], "states": {"about": "All of these are r²SCAN+rVV10's, unless a key names another method. An atom's number is its place in the cell, and a bonded neighbour is any atom within about 1.3 times the sum of the covalent radii. A slab's gap and edges are those of the whole thin slab at its k-points, surface states and underside included, so they aren't the material's own. The dipole is the whole cell's, and is positive where its positive end is on top. Numbers differ from state to state. Positions are those of the reacting atom, its ligands and their bonded neighbours, or of the atoms around a vacancy, with the vacuum along +z.", "each": [{"state": "the starting surface", "formula": "Zr₃₆O₇₂", "bonded_neighbours_Å": {"Zr99": "O106 1.98, O75 2.00, O96 2.13, O78 2.26, O105 2.27, O102 2.28"}, "bonds_that_tie_it_to_the_surface_Å": {"Zr99": [1.98, 2.0, 2.13, 2.26, 2.27, 2.28]}, "bader_charges_e": {"Zr99": 2.65}, "gap_eV": {"r²SCAN+rVV10": 4.17, "HSE06-D3(BJ)": 5.26}, "band_edges_from_the_vacuum_eV": {"r²SCAN+rVV10": {"highest_filled": -6.88, "lowest_empty": -2.71}, "HSE06-D3(BJ)": {"highest_filled": -7.57, "lowest_empty": -2.31}}, "dipole_e_Å": 0.0, "positions_Å": "O75 -0.26 2.79 12.31; O78 -3.07 3.64 12.66; O96 0.11 5.24 13.88; Zr99 -1.19 3.55 13.91; O102 -2.42 1.66 14.27; O105 -2.34 5.45 14.36; O106 0.34 2.67 14.81"}, {"state": "the surface with 2 acac on its Zr atom and 2 H on its O atoms", "formula": "Zr₃₆C₁₀H₁₆O₇₆", "other_starts_relaxed_by_dft_lie_higher_by_eV": [0.2, 0.37, 1.38, 1.54], "bonded_neighbours_Å": {"Zr99": "O96 2.06, O75 2.11, O78 2.12, O115 2.15, O102 2.23, O105 2.25, O129 2.36", "H137": "O108 0.99", "H138": "O106 0.96"}, "bonds_that_tie_it_to_the_surface_Å": {"Zr99": [2.06, 2.11, 2.12, 2.23, 2.25]}, "ligands'_bonds_to_metal_atoms_Å": ["acac: O109–Zr89 2.14, O115–Zr99 2.15", "acac: O123–Zr88 2.16, O129–Zr82 2.23, O129–Zr99 2.36"], "rise_from_its_starting_place_Å": 0.06, "bader_charges_e": {"Zr99": 2.72, "O109": -1.27, "O115": -1.27, "O123": -1.27, "O129": -1.3, "sum over the ligands": -1.43}, "gap_eV": {"r²SCAN+rVV10": 3.23, "HSE06-D3(BJ)": 4.08}, "dipole_e_Å": 0.9}, {"state": "the surface with 3 acac on its Zr atom and 3 H on its O atoms", "formula": "Zr₃₆C₁₅H₂₄O₇₈", "other_starts_relaxed_by_dft_lie_higher_by_eV": [0.2, 0.32, 0.5, 0.52, 1.77, 1.8, 1.91], "bonded_neighbours_Å": {"Zr99": "O106 1.96, O96 2.00, O140 2.16, O118 2.19, O105 2.26, O146 2.35, O126 2.47", "H109": "O102 0.98", "H110": "O108 0.97", "H111": "O75 0.97"}, "bonds_that_tie_it_to_the_surface_Å": {"Zr99": [1.96, 2.0, 2.26]}, "ligands'_bonds_to_metal_atoms_Å": ["acac: O112–Zr89 2.13, O118–Zr99 2.19", "acac: O126–Zr88 2.27, O126–Zr99 2.47, O132–Zr83 2.66, O132–Zr88 2.30", "acac: O140–Zr99 2.16, O146–Zr93 2.49, O146–Zr99 2.35"], "rise_from_its_starting_place_Å": 1.52, "bader_charges_e": {"Zr99": 2.67, "O112": -1.26, "O118": -1.25, "O126": -1.28, "O132": -1.26, "O140": -1.26, "O146": -1.28, "sum over the ligands": -2.24}, "gap_eV": {"r²SCAN+rVV10": 2.98, "HSE06-D3(BJ)": 3.86}, "band_edges_from_the_vacuum_eV": {"r²SCAN+rVV10": {"highest_filled": -5.14, "lowest_empty": -2.17}, "HSE06-D3(BJ)": {"highest_filled": -5.65, "lowest_empty": -1.79}}, "dipole_e_Å": 1.28, "positions_Å": "O75 -0.29 2.69 12.31; Zr83 2.12 9.24 13.40; Zr88 2.07 5.83 13.57; Zr89 -4.25 2.06 13.55; Zr93 -1.13 7.13 13.63; O96 0.08 5.36 13.81; Zr99 -0.65 4.45 15.43; O102 -2.22 1.39 14.26; O105 -2.31 5.58 14.41; O106 0.11 2.73 14.88; O108 -5.26 6.33 14.96; H109 -1.46 1.90 14.63; H110 -5.57 5.52 15.39; H111 -1.11 3.03 12.69; O112 -4.40 1.81 15.66; C113 -5.01 2.25 16.67; C114 -6.15 1.43 17.20; C115 -4.67 3.47 17.27; C116 -3.51 4.20 16.99; C117 -3.39 5.58 17.56; O118 -2.55 3.75 16.29; H119 -6.98 1.47 16.48; H120 -6.49 1.76 18.17; H121 -5.83 0.38 17.23; H122 -5.33 3.86 18.03; H123 -4.29 5.89 18.09; H124 -3.22 6.28 16.73; H125 -2.53 5.65 18.23; O126 1.79 4.81 15.59; C127 2.54 4.87 16.63; C128 2.77 3.58 17.34; C129 3.09 6.06 17.09; C130 2.85 7.29 16.45; C131 3.12 8.58 17.16; O132 2.42 7.36 15.26; H133 1.81 3.14 17.62; H134 3.21 2.87 16.62; H135 3.41 3.68 18.21; H136 3.59 6.06 18.05; H137 4.15 8.88 16.96; H138 2.48 9.36 16.76; H139 3.00 8.47 18.24; O140 -0.21 4.46 17.55; C141 -0.02 5.30 18.48; C142 0.30 4.72 19.83; C143 -0.13 6.68 18.33; C144 -0.43 7.34 17.13; C145 -0.60 8.82 17.14; O146 -0.57 6.73 16.01; H147 1.27 4.21 19.77; H148 0.33 5.47 20.61; H149 -0.44 3.96 20.07; H150 0.00 7.30 19.21; H151 -0.45 9.23 18.14; H152 0.10 9.27 16.42; H153 -1.60 9.06 16.77"}, {"state": "Hacac", "formula": "C₅H₈O₂", "bonded_neighbours_Å": {"H1": "O8 1.03"}, "bader_charges_e": {"H1": 0.65, "O8": -1.2}}]}, "notes_on_the_results": {"doubts": ["In the surface with 2 acac on its Zr atom and 2 H on its O atoms the ligands come within 2.8 Å of their periodic images, so its energy is that of a crowded layer.", "In the surface with 3 acac on its Zr atom and 3 H on its O atoms the ligands come within 2.3 Å of their periodic images, so its energy is that of a crowded layer."]}, "run_times": ["r²SCAN+rVV10 relaxation in our DFT code, with the learned potential PET-MAD choosing the steps, 17 runs (108 to 153 atoms): 32 to 389 s each on 16 vCPUs (AMD EPYC, AMD EPYC 9755, Intel Xeon).", "r²SCAN+rVV10 single point in our DFT code, with a search for lower electronic states, 17 runs (108 to 153 atoms): 66 to 495 s each on 16 vCPUs (AMD EPYC, AMD EPYC 9755, Intel Xeon).", "search for low forms with the learned potential PET-MAD and D3(BJ), 5 runs (111 to 153 atoms): 1,705 to 4,583 s each on 16 vCPUs (AMD EPYC, Intel Xeon).", "search for low forms with the learned potential PET-MAD and D3(BJ), 3 runs (108 to 138 atoms): 1,792 to 5,319 s each on 32 vCPUs (AMD EPYC, Intel Xeon).", "rev-vdW-DF2 single point in our DFT code, with a search for lower electronic states, 3 runs (108 to 153 atoms): 32 to 139 s each on 16 vCPUs (AMD EPYC, AMD EPYC 9755, Intel Xeon).", "RPBE single point in our DFT code, with a search for lower electronic states, 3 runs (108 to 153 atoms): 24 to 90 s each on 16 vCPUs (AMD EPYC, AMD EPYC 9755, Intel Xeon).", "HSE06-D3(BJ) single point in our DFT code, with a search for lower electronic states (108 atoms): 20 s on one H200.", "ωB97M-V single point in our DFT code, with a search for lower electronic states (108 atoms): 36 s on one H200.", "HSE06-D3(BJ) single point in our DFT code, with a search for lower electronic states (138 atoms): 886 s on 16 vCPUs (Intel Xeon).", "ωB97M-V single point in our DFT code, with a search for lower electronic states (138 atoms): 3,650 s on 16 vCPUs (Intel Xeon).", "HSE06-D3(BJ) single point in our DFT code, with a search for lower electronic states (153 atoms): 20 s on one H100.", "ωB97M-V single point in our DFT code, with a search for lower electronic states (153 atoms): 92 s on one H100.", "search for a molecule's low forms with the learned potential OrbMol-v2 (15 atoms): 105 s on 8 vCPUs (AMD EPYC).", "r²SCAN+rVV10 relaxation of a molecule in our DFT code, with the learned potential OrbMol-v2 choosing the steps (15 atoms): 28 s on 16 vCPUs (AMD EPYC).", "r²SCAN+rVV10 single point of a molecule in our DFT code, with a search for lower electronic states (15 atoms): 48 s on 8 vCPUs (AMD EPYC).", "rev-vdW-DF2 single point of a molecule in our DFT code, with a search for lower electronic states (15 atoms): 30 s on 8 vCPUs (AMD EPYC).", "RPBE single point of a molecule in our DFT code, with a search for lower electronic states (15 atoms): 18 s on 8 vCPUs (AMD EPYC).", "HSE06-D3(BJ) single point of a molecule in our DFT code, with a search for lower electronic states (15 atoms): 13 s on one H200.", "ωB97M-V single point of a molecule in our DFT code, with a search for lower electronic states (15 atoms): 21 s on one H200."]}